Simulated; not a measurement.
{"formula": "La3Ru2Ga4", "space_group": "C2/m", "property": "Mössbauer parameters", "of": {"nucleus": "99Ru"}, "method": {"name": "r²SCAN", "program": "dft", "known_error": "In our tests its isomer shifts missed 11 measured ones by 0.06 mm/s on average, of a range of 1.9."}, "notes": ["The parameters are for atoms at rest. Velocities are for the γ ray of 89.4 keV. The coupling is eQVzz, for the excited level's tabulated quadrupole moment Q of +231 mb (Stone, IAEA, INDC(NDS)-0833, 2021).", "The isomer shift is against Ru metal, from the density at the nucleus by a straight line that is fitted to the measured shifts of 11 sites. Four of those are complex ions, which we calculated in salts of our own choice. We haven't compared this nucleus's calculated couplings with measured ones."], "values": {"sites": {"Ru": {"isomer_shift_mm_per_s": -0.31, "quadrupole_coupling_mm_per_s": -0.44, "Vzz_1e21_V_per_m2": -5.65, "asymmetry": 0.57, "Vzz_axis": "along b"}}}, "structure": {"cell": {"a": 10.51, "b": 4.633, "c": 8.387, "beta": 101.21}, "sites": [["La", "2a", 0, 0, 0], ["La", "4i", 0.3838, 0, 0.3057], ["Ru", "4i", 0.3132, 0, 0.6284], ["Ga", "4i", 0.1052, 0, 0.4137], ["Ga", "4i", 0.2853, 0, 0.9147]], "relaxed_in": "r²SCAN", "starting_structure": "a calculated one from the Alexandria database"}, "ground_state": {"method": "r²SCAN", "program": "dft", "energy_above_hull_meV_per_atom": 71, "magnetic_order": "none"}, "notes_on_the_results": {"notes": ["By Löwdin's projections, Ru's d orbitals hold 7.49 electrons, and dxy + dx²−y² − (dxz + dyz)/2 − dz² is +0.03, with z along the axis of Vzz. These counts move charge from anions to cations, so they compare only between sites with like neighbours, and to about 0.03 electron. A positive imbalance makes Vzz more positive, but uneven p orbitals, which aren't counted, often outweigh it."]}, "run_times": {"this_property": ["r²SCAN single point with electric field gradients, 2 runs (9 atoms): 22 s (960 k-points) and 39 s (1,920 k-points) on 16 vCPUs (AMD EPYC).", "r²SCAN single point (9 atoms, 480 k-points): 18 s on 16 vCPUs (AMD EPYC).", "Together these used 21 vCPU-minutes."]}}